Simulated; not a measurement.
{"formula": "Sc2PtP", "space_group": "Amm2", "property": "Bader charges", "method": {"name": "r²SCAN, with Bader's analysis of the density", "program": "our DFT code", "known_error": "In our tests on over 100 crystals, our DFT code's and VASP's mean charges of an element differed by 0.01 e in the median, and by about 0.3 e at most, in perchlorates, where our DFT code's match a calculation with all the electrons."}, "notes": ["A Bader charge is not an oxidation state: in a salt it's usually smaller, and in an alloy it also counts how the atoms share the space.", "Our own script averages the atoms' charges, and gives any maximum of the density on a bond between two like atoms of a non-metal or metalloid to those atoms.", "Electrons between the atoms, as in an electride, count as an atom's unless the density has a maximum there.", "The values leave out spin–orbit coupling."], "structure": {"cell": {"a": 3.929, "b": 3.694, "c": 9.977}, "sites": [["Sc", "2a", 0, 0, 0], ["Sc", "2b", 0.5, 0, 0.2835], ["Pt", "2a", 0, 0, 0.7285], ["P", "2b", 0.5, 0, 0.556]], "relaxed_in": "r²SCAN", "starting_structure": "a calculated one from the Alexandria database"}, "values": {"mean_charges_e": {"Sc": 1.67, "Pt": -1.82, "P": -1.52}, "mean_basin_volumes_Å3": {"Sc": 10.7, "Pt": 27.2, "P": 23.8}}, "ground_state": {"method": "r²SCAN", "program": "our DFT code", "energy_above_hull_meV_per_atom": 85, "magnetic_order": "none"}, "run_times": {"this_property": ["Our DFT code, r²SCAN single point with Bader charges (4 atoms, 2,880 k-points): 39 s on 4 vCPUs (AMD EPYC)."]}}